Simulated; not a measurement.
{"material": "Al0.67Sc0.33N with Ga on 8.33% of the cation sites, as a (0001) film at +2% biaxial strain", "series": ["Al0.67Sc0.33N with 4 X on cation sites, in a cell of 48 formula units, as a film at +2% strain: the element X changes", "Al0.67Sc0.33N with 4 Ga on cation sites, in a cell of 48 formula units, as a film: the strain changes", "Al0.67Sc0.33N with n Ga on cation sites, in a cell of 48 formula units, as a film at +2% strain: the number n changes"], "method": "Plane-wave PAW DFT in our DFT code, with static nuclei, in a neutral periodic cell of 48 formula units, Al28Sc16Ga4N48. Structures were searched with the learned potential PET-MAD, which also proposed the steps, and relaxed on r²SCAN+rVV10's forces at the k-point (¼, ¼, ¼). Values in r²SCAN, PBEsol and LDA are each relaxed again in that functional, on its own lattice, and HSE06's are single points on the r²SCAN+rVV10 structures. Energies, gaps and charges are taken on four k-points that include Γ, after a search for lower electronic states, which also tries spin in the main method, and in the others if the gap is narrow. A gap is between the last filled and the first empty level there, a defect's included. The smooth cutoff is centred at 570 eV, or 510 eV in HSE06. The film is a bulk cell with no surfaces, whose plane is held at this strain from the same composition's stress-free wurtzite phase (positive is tensile). Its height is free. The cations are in one fixed quasi-random arrangement. Coordinations are Hoppe's effective ones, with their weighted bond lengths. The layered structure is the wurtzite's own cell, relaxed with each column's mean buckling held at zero, so it needn't be a minimum. Two cells' levels are lined up by the mean electrostatic potential at their N atoms. There is no vibrational, surface or interface energy.", "known_errors": ["The checks against measurements give mean differences, for r²SCAN+rVV10 unless another method is named. Our marks were set beforehand. A value's is in brackets, and changes between compositions or stresses have to be within 50% of their size, with 80% going the right way.", "The lattice constant a, against AlScN and GaScN films: 0.8% off on 13 values (mark 1%); the changes are 31% off; 9 of 9 go the right way. This met our marks.", "The ratio c/a, against AlScN, AlBN, GaScN and ZnMgO films: 0.9% off on 20 values (mark 1.5%); the changes are 33% off; 12 of 12 go the right way. This met our marks.", "The HSE06 gap, against AlScN, AlBN, AlYN and ZnMgO films: 12% off on 13 values (mark 10%); the changes are 39% off; 7 of 8 go the right way. This missed our marks.", "The dopant's share past which rock salt is lower than wurtzite, against where it first appears in films: 33% off on 4 values (mark 25%). This missed our marks. It's 49% against 35 to 40% in AlScN, 37% against 58% in ZnMgO, and 19% against 30% in AlCrN.", "Other dopants weren't checked, nor the effects of vacancies or strain.", "VASP's r²SCAN+rVV10 differs by 1% on 7 energies (of 339 meV per formula unit on average).", "In undoped crystals, on 33 energies (of 350 meV per formula unit on average), the differences from the RPA are 3% for r²SCAN+rVV10, 5% for r²SCAN, 9% for PBEsol, 6% for LDA and 4% for HSE06.", "A doped cell's stress-free phases are searched twice, the second time harder. So a lower form may remain.", "Another quasi-random arrangement of the dopants changed 36 energies between phases by 5% on average, and 27 meV per formula unit at most."], "energy_over_the_wurtzite_phase_meV_per_formula_unit": {"layered hexagonal (held flat)": {"r²SCAN+rVV10": 129.6, "r²SCAN": 141.0, "PBEsol": 96.4, "LDA": 87.7, "HSE06": 131.0, "methods_agree_on_the_sign": "yes"}}, "lowest_of_these": {"r²SCAN+rVV10": "wurtzite", "r²SCAN": "wurtzite", "PBEsol": "wurtzite", "LDA": "wurtzite", "HSE06": "wurtzite"}, "changes": {"from": "Al0.67Sc0.33N with Ga on 8.33% of the cation sites, as a (0001) film at 0% biaxial strain", "the layered hexagonal (held flat) phase's energy over the wurtzite phase's, in meV per formula unit": {"r²SCAN+rVV10": -115.2, "r²SCAN": -115.0, "PBEsol": -109.3, "LDA": -111.1, "HSE06": -114.2, "methods_agree_on_the_sign": "yes"}, "the wurtzite phase's gap, in eV": {"r²SCAN+rVV10": -0.52, "r²SCAN": -0.5, "PBEsol": -0.55, "LDA": -0.6, "HSE06": -0.53, "methods_agree_on_the_sign": "yes"}, "the wurtzite phase's last filled and first empty levels, in eV": {"HSE06": [0.36, -0.18]}}, "phases": {"wurtzite": {"search": "PET-MAD relaxed 17 starts, of which 17 kept this phase, and r²SCAN+rVV10 refined 1.", "r²SCAN+rVV10": {"a_A": 3.331, "c_A": 4.884, "c_over_a": 1.466, "mean_u": 0.4068, "least_and_most_buckling_of_a_column_A": [0.25, 0.56], "volume_per_cation_site_A3": 23.47, "by_element": {"Al": {"coordination": 4.0, "bond_A": 1.92, "bader_charge_e": 2.49}, "Sc": {"coordination": 4.1, "bond_A": 2.096, "bader_charge_e": 1.89}, "Ga": {"coordination": 4.0, "bond_A": 1.972, "bader_charge_e": 1.63}, "N": {"coordination": 3.8, "bond_A": 1.966, "bader_charge_e": -2.22}}, "mean_stress_in_the_plane_GPa": 5.3}, "r²SCAN": {"a_A": 3.334, "c_A": 4.908}, "PBEsol": {"a_A": 3.337, "c_A": 4.853}, "LDA": {"a_A": 3.313, "c_A": 4.789}, "gap_eV": {"r²SCAN+rVV10": 3.19, "r²SCAN": 3.26, "PBEsol": 2.67, "LDA": 2.57, "HSE06": 4.05}}, "layered hexagonal (held flat)": {"r²SCAN+rVV10": {"a_A": 3.331, "c_A": 4.432, "c_over_a": 1.33, "mean_u": 0.5, "least_and_most_buckling_of_a_column_A": [0.0, 0.0], "volume_per_cation_site_A3": 21.3, "by_element": {"Al": {"coordination": 4.0, "bond_A": 1.912, "bader_charge_e": 2.51}, "Sc": {"coordination": 4.6, "bond_A": 2.076, "bader_charge_e": 1.87}, "Ga": {"coordination": 3.7, "bond_A": 1.935, "bader_charge_e": 1.68}, "N": {"coordination": 4.0, "bond_A": 1.96, "bader_charge_e": -2.23}}, "mean_stress_in_the_plane_GPa": -13.5}, "r²SCAN": {"a_A": 3.334, "c_A": 4.447}, "PBEsol": {"a_A": 3.337, "c_A": 4.415}, "LDA": {"a_A": 3.313, "c_A": 4.366}, "gap_eV": {"r²SCAN+rVV10": 1.87, "r²SCAN": 1.89, "PBEsol": 1.47, "LDA": 1.41, "HSE06": 2.67}, "last_filled_and_first_empty_levels'_shifts_from_the_wurtzite_phase_eV": {"HSE06": [1.03, -0.35]}}}, "r²SCAN+rVV10_structure_of_the_wurtzite_phase": {"cell_A": [[9.994, 0.0, 0.0], [0.0, 11.54, 0.0], [0.0, 0.0, 9.768]], "fractional_positions": {"Al": "0.9989 0.0100 0.0032; 0.1658 0.2420 0.0047; 0.9973 0.1597 0.2545; 0.9935 0.0072 0.5055; 0.1520 0.2535 0.5015; 0.9944 0.1688 0.7543; 0.1569 0.9260 0.2569; 0.9905 0.4944 0.5101; 0.9955 0.6709 0.7447; 0.1591 0.9219 0.7515; 0.3328 0.1681 0.2636; 0.5060 0.4063 0.2645; 0.5110 0.2467 0.5029; 0.3408 0.4959 0.0119; 0.5017 0.7479 0.0003; 0.5104 0.9198 0.2593; 0.5141 0.7509 0.5062; 0.5051 0.9117 0.7477; 0.8334 0.2430 0.0043; 0.6695 0.1602 0.2589; 0.6737 0.9982 0.5068; 0.8327 0.2483 0.5034; 0.6744 0.1638 0.7497; 0.8365 0.9222 0.2592; 0.6777 0.5019 0.5037; 0.8284 0.7518 0.5092; 0.6724 0.6689 0.7542; 0.8395 0.9229 0.7482", "Sc": "0.1598 0.4105 0.2348; 0.9977 0.4984 0.9800; 0.1617 0.7558 0.9972; 0.1576 0.7550 0.4902; 0.3333 0.9990 0.0001; 0.5009 0.2519 0.9971; 0.3361 0.9971 0.4856; 0.3288 0.1651 0.7319; 0.5058 0.4180 0.7344; 0.3394 0.6726 0.2416; 0.3297 0.4945 0.4830; 0.3343 0.6686 0.7426; 0.6700 0.9994 0.9924; 0.8309 0.4111 0.2421; 0.8349 0.7580 0.9888; 0.6702 0.6690 0.2437", "Ga": "0.1643 0.4120 0.7571; 0.9925 0.6721 0.2589; 0.8294 0.4114 0.7545; 0.6588 0.4976 0.0031", "N": "0.9966 0.0023 0.1990; 0.1648 0.2293 0.2000; 0.9935 0.1669 0.4485; 0.1433 0.4116 0.4480; 0.9993 0.0075 0.6982; 0.1459 0.2529 0.6950; 0.9993 0.1719 0.9492; 0.1817 0.4068 0.9680; 0.9942 0.5143 0.1916; 0.1577 0.7629 0.2194; 0.9806 0.6573 0.4629; 0.1479 0.9301 0.4484; 0.9975 0.5016 0.7113; 0.1536 0.7593 0.7091; 0.9991 0.6687 0.9358; 0.1531 0.9298 0.9467; 0.3369 0.0012 0.2275; 0.5019 0.2435 0.2166; 0.3310 0.1832 0.4634; 0.5195 0.4097 0.4626; 0.3339 0.9837 0.7037; 0.5161 0.2403 0.6985; 0.3240 0.1698 0.9457; 0.4949 0.4246 0.9475; 0.3472 0.4887 0.2163; 0.5053 0.7676 0.1933; 0.3473 0.6768 0.4616; 0.5214 0.9103 0.4528; 0.3207 0.4945 0.6949; 0.5180 0.7521 0.6993; 0.3409 0.6588 0.9707; 0.5005 0.9025 0.9404; 0.6702 0.0005 0.2089; 0.8332 0.2319 0.1984; 0.6712 0.1615 0.4539; 0.8325 0.4119 0.4580; 0.6706 0.9994 0.7043; 0.8333 0.2456 0.6975; 0.6774 0.1710 0.9423; 0.8195 0.4041 0.9587; 0.6524 0.4916 0.2035; 0.8411 0.7659 0.2025; 0.6715 0.6661 0.4570; 0.8359 0.9176 0.4566; 0.6822 0.5117 0.6971; 0.8326 0.7563 0.7073; 0.6583 0.6626 0.9521; 0.8491 0.9303 0.9396"}}, "run_times": ["one phase's search with PET-MAD, and its r²SCAN+rVV10 relaxations in our DFT code, 2 runs (96 atoms): 180 to 212 s each on 8 vCPUs (AMD EPYC).", "one phase's r²SCAN+rVV10 relaxations in our DFT code as a clamped film, with starts and steps from PET-MAD (96 atoms): 124 s on 8 vCPUs (AMD EPYC).", "one route's r²SCAN+rVV10 relaxations and elastic bands in our DFT code, with starts and steps from PET-MAD (96 atoms): 444 s on 8 vCPUs (AMD EPYC).", "r²SCAN+rVV10 single points in our DFT code, with a search for lower electronic states and Bader charges (96 atoms): 433 s on 8 vCPUs (AMD EPYC).", "the phases, bands and saddle relaxed again in r²SCAN, in our DFT code, with steps from PET-MAD (96 atoms): 1,276 s on 8 vCPUs (Intel Xeon).", "r²SCAN single points in our DFT code, with a search for lower electronic states (96 atoms): 508 s on 8 vCPUs (Intel Xeon).", "the phases, bands and saddle relaxed again in PBEsol, in our DFT code, with steps from PET-MAD (96 atoms): 498 s on 8 vCPUs (AMD EPYC).", "PBEsol single points in our DFT code, with a search for lower electronic states (96 atoms): 162 s on 8 vCPUs (Intel Xeon).", "the phases, bands and saddle relaxed again in LDA, in our DFT code, with steps from PET-MAD (96 atoms): 436 s on 8 vCPUs (AMD EPYC).", "LDA single points in our DFT code, with a search for lower electronic states (96 atoms): 121 s on 8 vCPUs (Intel Xeon).", "HSE06 single points in our DFT code, with a search for lower electronic states (96 atoms): 650 s on 16 vCPUs (AMD EPYC)."]}